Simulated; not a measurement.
{"step": "SiH2Cl2* → SiHCl2* + H*", "covered_by": "Si*, 12 in the cell, or 8.8 a nm²", "face": "C54-TiSi₂(111)", "about": "Part of a network of reactions for the thermal atomic layer deposition of TiSi2 on itself. The slab was cut from the crystal at rev-vdW-DF2's lattice (a = 4.805, b = 8.267, c = 8.541 Å), and is 6.9 Å thick, with its lowest 42% of atoms held and Si outermost. In rev-vdW-DF2 it had the lowest surface energy of 26 endings of 9 low-index faces that aren't polar, each in its smallest cell, at chemical potentials midway between those of the film's equilibria with its two neighbouring solids. In rev-vdW-DF2's tests of this slab with Cl, CO and an adatom, a finer k-mesh than the energies' moved an energy of adsorption by up to 0.01 eV (1.1%), a wider cell (where the site was the same) by 0.006 eV (0.5%), and more held layers by 0.04 eV (3.5%), where the percentages are of those energies' mean size. The film is taken to be this form of the crystal, though it may grow in another, or be amorphous.", "method": "Plane-wave PAW DFT in our DFT code. rev-vdW-DF2 made the structures and vibrations, from starts that learned potentials proposed, and r²SCAN+rVV10, optB88-vdW and RPBE are single points on those structures. optB88-vdW is close kin to rev-vdW-DF2, so their agreement shows little. RPBE has no dispersion, so it binds large fragments too weakly, to the slab and to each other. A star marks what is adsorbed. Energies are electronic, with no zero-point energy unless they say so. PET-MAD ran with D3 dispersion. The slab is Ti24Si48, with its lowest 30 atoms held, in a cell of 1.36 nm² by 25 Å, with a dipole correction. Its k-mesh is 2×2 shifted for structures and 3×3 for energies, which are extrapolated from a Gaussian smearing of 0.2 eV. Each energy had a search for lower electronic states. rev-vdW-DF2's also tested for a magnet, and the other methods have spin only where it found one. In a bond or a structure the slab's atoms are marked (s) and the layer's (l), and z is from the slab's highest atom under the layer alone. Atoms count as bonded within 1.22 times the sum of their covalent radii plus 0.1 Å, and hollows of different stacking aren't told apart. Wavenumbers are with the slab held still, so by the reduced mass the stretch of a bond to one of its atoms is too low, by up to about half where that atom is much the lighter. The layer is held still too, so the stretch of a heavy atom's bond to one of its light atoms can be several times too low. The layer serves as the surface. Its atoms stay near their places in the lowest arrangement found in which all touch the slab, and none of the slab's moves by over about 1.8 Å. Each energy is taken against that layer alone. Whatever the equation names is added to the whole layer. Whether such a layer would form, or last at a process's temperature, isn't tested here. Each reactant and product is at its lowest found, in a cell of its own with the whole layer. But SiH2Cl2* was sought by landing the free molecule, so a lower form may lie behind a barrier. A path may pass through such a form, and the values still count from the given one.", "the_layer_alone_in_rev-vdW-DF2": {"copies_by_their_bonds": {"Si to 4 Si and 2 Ti": 6, "Si to 2 Si and 1 Ti": 6}, "contacts_of_bonding_length_between_copies": {"Si–Si": 12}, "it_rebuilds_the_face": "It moves atoms of the slab by up to about 1.2 Å."}, "search": "The learned potential PET-MAD began 18 scans and 40 guesses with the bonds half made, and refined the lowest. DFT tried 3 of its lowest paths, and a lower one may exist. Moves between sites are taken to be faster than the step.", "known_errors": ["Against 15 barriers of small molecules on Ru, Rh, Ir and NiAl, derived from measurements (three are those of functionals that match molecular beams, one of them RPBE), the mean absolute error was 0.41 eV (46% of the mean size) in rev-vdW-DF2, 0.50 (55%) in r²SCAN+rVV10, 0.35 (39%) in optB88-vdW and 0.16 (18%) in RPBE. On average rev-vdW-DF2 put the 7 from the gas 0.56 eV (77%) too low, the 5 splittings on the surface 0.29 eV (31%) too low and the 3 recombinations 0.28 eV (22%) too high. In rev-vdW-DF2, 29 differences between them of over 0.2 eV (0.87 on average) were 58% off, and 86% had the right sign. So rev-vdW-DF2 missed our pass mark (0.2 eV and 25%, with differences under 50% off and 85% right in sign). RPBE met it. Trends between faces are barely tested. No measured case had a halogen, a precursor or a large ligand, or was on Mo or a silicide.", "That check is of clean faces. Among spectators only two values were checked, water's binding among O on Ru and CO's barrier to burning among O on Rh (with 0.44 of a layer, against the measured 0.5), and the mean absolute error was 0.18 eV (20% of the mean size) in rev-vdW-DF2, 0.33 (37%) in r²SCAN+rVV10, 0.18 (21%) in optB88-vdW and 0.27 (30%) in RPBE. These are too few for a pass.", "A lower arrangement may exist. A fragment that is no step's reactant has seldom had such a start.", "Of 161 random states and tops on covered faces, a search twice as long from another seed found one lower by over 0.1 eV for 29 (18%), by 1.12 eV at most, and only a higher one for 25. It found one for 1 of the 2 that had none.", "In 14 random cases with no spin in the narrower cells, VASP's r²SCAN+rVV10 gave the saddles' heights over their two ends within 0.008 eV of this program's on average (1.0% of their mean size), and 0.04 eV at worst."], "outcome": "The top is a saddle that was converged on DFT's forces, with a negative curvature along its mode. DFT relaxations from its two sides gave the structures before and after it. Those could stop at 0.05 eV/Å, so either may be a shelf and no true minimum.", "top_above_the_reactants_eV": {"covered": {"rev-vdW-DF2": 0.89, "r²SCAN+rVV10": 0.9, "optB88-vdW": 0.97, "RPBE": 1.08, "range": "0.19 eV, 20% of their mean size (0.08 eV without RPBE)"}}, "top_above_the_free_molecule_eV": {"covered": {"rev-vdW-DF2": 0.52, "r²SCAN+rVV10": 0.54, "optB88-vdW": 0.52, "RPBE": 1.29, "range": "0.77 eV, 107% of their mean size (0.02 eV without RPBE)", "signs": "agree"}}, "top_above_the_products_eV": {"covered": {"rev-vdW-DF2": 1.44, "r²SCAN+rVV10": 1.61, "optB88-vdW": 1.45, "RPBE": 1.55, "range": "0.17 eV, 11% of their mean size (0.17 eV without RPBE)"}}, "reaction_energy_eV": {"covered": {"rev-vdW-DF2": -0.55, "r²SCAN+rVV10": -0.71, "optB88-vdW": -0.48, "RPBE": -0.47, "range": "0.24 eV, 43% of their mean size (0.23 eV without RPBE)", "signs": "agree"}, "clean": {"rev-vdW-DF2": -0.51, "r²SCAN+rVV10": -0.47, "optB88-vdW": -0.53, "RPBE": -0.44}}, "rates": {"about": "By transition-state theory, at kT/h over the highest in free energy of the top and the two sides, with no tunnelling, diffusion or count of equivalent paths. Where two fragments meet, a constant is per site, and is to be multiplied by both coverages. The adsorbate's atoms vibrate harmonically on a rigid slab, with imaginary modes and those under 50 cm⁻¹ raised to that, which understates the entropy of what is loosely bound. They leave out the layer's own vibrations and the entropy of its arrangements.", "°C": [200, 300, 400], "forward": {"rev-vdW-DF2_zero_point_change_to_the_top_eV": -0.1, "rev-vdW-DF2_prefactor_over_the_top_at_300_°C_per_s": "6.7e+11", "log10_rate_constant_per_s": {"rev-vdW-DF2": [3.4, 4.9, 6.0], "r²SCAN+rVV10": [3.3, 4.8, 5.9], "optB88-vdW": [2.5, 4.2, 5.4], "RPBE": [1.4, 3.2, 4.5], "range": [2.0, 1.7, 1.5], "range_without_RPBE": [0.9, 0.7, 0.6]}}, "backward": {"rev-vdW-DF2_zero_point_change_to_the_top_eV": -0.07, "rev-vdW-DF2_prefactor_over_the_top_at_300_°C_per_s": "5.5e+12", "log10_rate_constant_per_s": {"rev-vdW-DF2": [-1.8, 0.7, 2.6], "r²SCAN+rVV10": [-3.6, -0.7, 1.3], "optB88-vdW": [-2.0, 0.6, 2.5], "RPBE": [-3.0, -0.2, 1.7], "range": [1.8, 1.4, 1.3], "range_without_RPBE": [1.8, 1.4, 1.3]}}, "from_the_gas": {"about": "Of an ideal gas that is trapped at every collision, and then either leaves or takes this step, on 15 sites a nm².", "collisions_per_site_and_s_at_10_Pa": [8000.0, 7300.0, 6700.0], "log10_chance_per_collision": {"rev-vdW-DF2": [-8.9, -7.9, -7.1], "r²SCAN+rVV10": [-9.1, -8.1, -7.3], "optB88-vdW": [-8.9, -7.8, -7.1], "RPBE": [-17.1, -14.6, -12.9], "range": [8.2, 6.8, 5.8], "range_without_RPBE": [0.2, 0.3, 0.2]}}}, "in_rev-vdW-DF2": {"apart": {"SiH2Cl2*": "no bond to the slab", "SiHCl2*": "Si to 1 Si", "H*": "H to 1 Si"}, "along_the_path": {"before": {"eV_against_the_top_on_the_structures_mesh": -0.86, "parting_Si2–H4_Å": 1.48, "bonded": "no bond to the slab"}, "top": {"eV_against_the_top_on_the_structures_mesh": 0.0, "parting_Si2–H4_Å": 1.71, "bonded": "Si to 1 Si; H to 1 Si"}, "after": {"eV_against_the_top_on_the_structures_mesh": -1.07, "parting_Si2–H4_Å": 2.92, "bonded": "Si to 1 Si; H to 1 Si"}}, "at_the_top": {"bonds_to_the_slab_Å": {"Si2–Si(l)": [2.63], "H4–Si(s)": [1.8]}, "own_bonds_Å": {"Cl1–Si2": 2.08, "Si2–H3": 1.5, "Si2–H4": 1.71, "Si2–Cl5": 2.11}, "bader_charge_e": -0.35, "bader_charges_e": {"Cl1": -0.74, "Si2": 2.26, "H3": -0.61, "H4": -0.52, "Cl5": -0.73}, "work_function_eV": {"the_layer_alone": 5.03, "with_it": 5.37}, "wavenumbers_cm-1": "268i 33 40 58 91 120 179 435 444 514 626 719 769 1159 2079", "structure_Å": "Cl1 0.00 0.00 3.85; Si2 0.21 1.86 2.94; H3 -0.95 2.65 3.46; H4 -0.67 1.68 1.49; Cl5 1.75 2.97 3.86; Si(l) 1.88 1.10 1.06; Si(s) -1.76 1.11 0.17"}}, "notes": ["On the clean face's lowest proposed path DFT found no saddle, as it only falls towards the products, so there is no top to compare.", "SiH2Cl2* is bound differently on the clean face (Si to 2 Si and 1 Ti; H to 1 Si and 1 Ti), so the two faces' values are of unlike states.", "SiH2Cl2* is taken as it lands from the gas, with no full bond from its Si to the slab. A form with one may be much lower, and may be the one in which it lands on another face.", "In RPBE the reactant lies above the free molecule at this structure, so barriers and rates from that state mean little there."], "doubts": ["Some of these results are doubtful; see the notes after them."], "notes_on_the_results": {"doubts": ["In rev-vdW-DF2 2 of 5 starts of SiH2Cl2* on the clean face didn't stay as they were. The lowest of those became SiHCl2* + H*, 0.19 eV below the given state, which may be short-lived."]}, "run_times": ["a search for a fragment's layers with the learned potential PET-MAD (102 atoms): 2,171 s on 16 vCPUs (AMD EPYC).", "anneals by molecular dynamics, and relaxations with a learned potential, and not DFT (84 atoms): 143 s on one shared H100.", "relaxations with a learned potential, and not DFT (84 atoms): 1 s on one shared H100.", "rev-vdW-DF2 relaxation of a slab in our DFT code, 3 runs (84 atoms): 62 to 87 s each on 16 vCPUs (AMD EPYC, Intel Xeon).", "rev-vdW-DF2 single point on a slab in our DFT code, with a search for lower electronic states, 4 runs (84 to 89 atoms): 19 to 446 s each on 16 vCPUs (AMD EPYC).", "a search for a fragment's poses with the learned potential PET-MAD (89 atoms): 525 s on 16 vCPUs (AMD EPYC).", "a search for a step's saddles with the learned potential PET-MAD (89 atoms): 1,044 s on 16 vCPUs (AMD EPYC).", "rev-vdW-DF2 search for a saddle and its ends in our DFT code, with the learned potential PET-MAD choosing the steps (89 atoms): 1,364 s on 16 vCPUs (Intel Xeon).", "r²SCAN+rVV10 single point on a slab in our DFT code, with a search for lower electronic states, 2 runs (84 to 89 atoms): 125 to 227 s each on 16 vCPUs (AMD EPYC).", "optB88-vdW single point on a slab in our DFT code, with a search for lower electronic states, 2 runs (84 to 89 atoms): 55 to 71 s each on 16 vCPUs (AMD EPYC, Intel Xeon).", "RPBE single point on a slab in our DFT code, with a search for lower electronic states, 2 runs (84 to 89 atoms): 24 to 77 s each on 16 vCPUs (AMD EPYC, Intel Xeon).", "rev-vdW-DF2 force constants of an adsorbate by finite differences in our DFT code (89 atoms): 791 s on 16 vCPUs (Intel Xeon)."]}